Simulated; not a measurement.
{"formula": "La5Cu2Ag5", "space_group": "C2/m", "property": "electric field gradients and quadrupole couplings", "method": {"name": "r²SCAN", "program": "dft", "known_error": "In our tests on 74 crystals, 83 quadrupole couplings of various elements lay typically 10% from the measured ones, and within 25% four times in five, though small ones can be far off."}, "notes": ["The gradients are for atoms at rest. Vzz is the tensor's principal value of largest size. A coupling is the size of eQVzz/h, for the isotope's tabulated quadrupole moment Q (Stone, IAEA, INDC(NDS)-0833, 2021). A site's number counts its element's sites in the structure's order."], "caution": "Some of these results are doubtful; see the notes after them.", "structure": {"cell": {"a": 16.559, "b": 4.283, "c": 11.866, "beta": 132.59}, "sites": [["La", "2a", 0, 0, 0], ["La", "4i", 0.1022, 0, 0.4057], ["La", "4i", 0.199, 0, 0.8144], ["Cu", "4i", 0.3577, 0, 0.7412], ["Ag", "2d", 0, 0.5, 0.5], ["Ag", "4i", 0.26, 0, 0.3331], ["Ag", "4i", 0.4349, 0, 0.1497]], "relaxed_in": "r²SCAN", "starting_structure": "a calculated one from the Alexandria database"}, "values": {"sites": {"La1": {"Vzz_1e21_V_per_m2": 5.47, "asymmetry": 0.55, "isotope": "139La", "quadrupole_coupling_size_MHz": 27.3, "highest_NQR_line_MHz": 5.66}, "La2": {"Vzz_1e21_V_per_m2": 5.08, "asymmetry": 0.9, "isotope": "139La", "quadrupole_coupling_size_MHz": 25.3, "highest_NQR_line_MHz": 4.94}, "La3": {"Vzz_1e21_V_per_m2": 5.68, "asymmetry": 0.38, "isotope": "139La", "quadrupole_coupling_size_MHz": 28.3, "highest_NQR_line_MHz": 5.97}, "Cu": {"Vzz_1e21_V_per_m2": 5.26, "asymmetry": 0.55, "Vzz_axis": "at 89° to its shortest bond (to Ag)", "isotope": "63Cu", "quadrupole_coupling_size_MHz": 28.0, "highest_NQR_line_MHz": 14.7}, "Ag1": {"Vzz_1e21_V_per_m2": -7.84, "asymmetry": 0.11}, "Ag2": {"Vzz_1e21_V_per_m2": 10.8, "asymmetry": 0.47}, "Ag3": {"Vzz_1e21_V_per_m2": -9.55, "asymmetry": 0.21}}}, "ground_state": {"method": "r²SCAN", "program": "dft", "energy_above_hull_meV_per_atom": 38, "magnetic_order": "none"}, "notes_on_the_results": {"notes": ["By Löwdin's projections, Cu's d orbitals hold 9.73 electrons, and dxy + dx²−y² − (dxz + dyz)/2 − dz² is 0.00, with z along the axis of Vzz. These counts move charge from anions to cations, so they compare only between sites with like neighbours, and to about 0.03 electron. A positive imbalance makes Vzz more positive, but uneven p orbitals, which aren't counted, often outweigh it.", "At La1, La2, La3, Ag1, Ag2 and Ag3, a coarser mesh of k-points may change the gradient by up to a quarter, or by 0.04 × 10²¹ V/m² where it is small.", "Where the asymmetry is near 1, Vzz's sign and axis say little."]}, "run_times": {"this_property": ["r²SCAN single point with electric field gradients, 2 runs (12 atoms): 18 s (288 k-points) and 72 s (648 k-points) on 16 vCPUs.", "r²SCAN single point (12 atoms, 288 k-points): 27 s on 16 vCPUs (AMD EPYC).", "Together these used 31 vCPU-minutes."]}}